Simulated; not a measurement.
{"material": "amorphous Si₅₇Al₄₃ oxynitride with 10% N", "nominal_atomic_percent": {"Al": 15.93, "N": 6.3, "O": 56.67, "Si": 21.11}, "how_its_cells_were_made": "The learned potential PET-MAD-S 1.6 cooled 6 melts of about 101 atoms (starting temperature 3900 to 4200 K) at 86 to 93 K/ps, with its pressure corrected to DFT's, to 45% of their starting temperature, and then to 300 K in a few ps. VASP, in r²SCAN+rVV10 without spin, then relaxed each glass's atoms and volume at 0 K. Springs kept the hot anions from pairing. So fast a quench leaves more disorder than a real glass has, and the composition may really crystallise or unmix.", "cell": "Number 2 of 6. One cell's values scatter about the glass's.", "atoms_in_the_cell": {"Al": 16, "N": 6, "O": 57, "Si": 21}, "structure": {"method": "A learned potential's quench, last relaxed in r²SCAN+rVV10 by our DFT code.", "cubic_cell_side_angstrom": 10.679, "positions_angstrom": {"Al": [[3.47, 8.74, 2.37], [0.51, 0.15, 8.14], [5.4, 0.71, 9.68], [9.17, 1.58, 4.52], [7.12, 5.88, 3.12], [8.61, 3.32, 1.85], [5.54, 6.49, 0.92], [2.53, 6.26, 10.25], [3.75, 5.53, 2.59], [3.4, 7.62, 5.03], [1.46, 10.24, 0.71], [1.57, 7.98, 7.2], [7.31, 3.33, 4.65], [2.86, 0.08, 8.5], [0.0, 3.67, 9.89], [4.29, 4.21, 5.43]], "N": [[3.84, 1.35, 3.29], [5.5, 0.56, 0.78], [7.36, 1.54, 4.38], [5.17, 9.67, 2.93], [7.43, 9.44, 5.15], [4.93, 8.34, 0.8]], "O": [[3.42, 3.19, 6.56], [10.58, 5.43, 4.98], [7.59, 2.96, 0.53], [3.54, 5.73, 5.83], [9.51, 0.17, 8.06], [10.28, 5.28, 9.54], [3.74, 5.79, 0.82], [1.58, 8.67, 1.56], [7.86, 4.26, 3.12], [0.35, 0.72, 1.33], [9.62, 2.21, 2.92], [8.39, 7.03, 9.0], [4.43, 9.94, 9.06], [3.43, 4.06, 3.73], [7.46, 9.41, 1.01], [9.08, 3.24, 5.42], [3.06, 10.45, 1.34], [1.55, 2.83, 2.52], [7.14, 0.77, 6.91], [3.5, 2.36, 0.87], [1.56, 7.47, 5.43], [4.38, 3.88, 9.68], [0.26, 6.96, 3.05], [5.1, 0.21, 5.46], [9.37, 2.69, 9.2], [6.85, 3.63, 8.73], [5.66, 7.69, 9.05], [9.83, 7.98, 0.84], [3.26, 7.09, 3.24], [6.25, 5.56, 10.34], [5.95, 4.15, 5.18], [3.35, 7.69, 7.13], [9.0, 9.02, 2.99], [2.96, 7.92, 9.78], [10.24, 3.37, 0.96], [9.82, 8.07, 5.23], [5.14, 5.46, 7.82], [2.63, 5.65, 8.58], [5.5, 5.68, 2.54], [7.19, 1.16, 9.32], [9.84, 0.04, 4.89], [7.05, 7.45, 6.88], [9.25, 5.27, 7.19], [3.84, 1.53, 9.12], [3.07, 9.42, 4.24], [1.69, 1.4, 7.54], [7.48, 6.8, 4.49], [0.66, 3.64, 6.77], [1.18, 6.23, 0.67], [1.7, 3.19, 9.83], [1.71, 9.69, 7.47], [1.78, 2.15, 4.93], [0.17, 7.32, 7.95], [7.38, 9.44, 8.65], [7.54, 6.94, 1.75], [1.46, 10.67, 9.68], [5.12, 7.87, 5.15]], "Si": [[0.2, 6.99, 4.65], [1.92, 2.63, 6.49], [9.72, 6.26, 8.43], [6.68, 7.88, 5.37], [4.3, 10.51, 4.09], [0.53, 7.4, 1.52], [5.9, 9.7, 1.44], [3.68, 6.11, 7.44], [7.84, 2.73, 9.65], [7.14, 7.85, 8.4], [9.03, 9.34, 4.58], [0.24, 2.18, 1.9], [8.45, 8.31, 1.65], [4.46, 8.46, 9.83], [4.09, 1.03, 1.61], [7.93, 0.16, 8.15], [10.06, 4.4, 6.11], [3.24, 2.82, 10.01], [2.68, 2.55, 3.63], [6.74, 0.33, 5.37], [5.67, 4.68, 9.15]]}}, "density": {"method": "The volume that VASP's r²SCAN+rVV10 gave after the learned potential's quench.", "known_error": "It was 4% from the measured density (root mean square) in 45 oxide glasses and dense films.", "g_per_cm3": 2.75}, "thermal_conductivity": {"method": "Calculated by the harmonic theory of Allen and Feldman, in r²SCAN+rVV10 without spin, by our plane-wave PAW DFT code. That relaxed the cell's atoms again at its volume, to 0.003 eV/Å, and found its force constants by perturbation theory, at 500 eV and Γ. They were interpolated to 4×4×4 wavevectors, with the long-ranged forces of the Born charges. A mode's diffusivity sums its couplings to the others by the heat flux, and we gave that sum's delta function a Gaussian's standard deviation of 1.5 meV, which is four spacings of the lower half of the modes. The modes have Bose–Einstein statistics, and the structure is frozen at every temperature. Anharmonicity, the long free paths of sound waves, any electrons' heat and a film's interfaces are left out.", "known_error": "It usually reads low, and it failed its check on films. For about 55 bulk oxide glasses at room temperature, it gave a median 0.8 of the measured value, and 0.65 to 1.1 for eight in ten. About a quarter of those were measured as diffusivities, which we multiplied by our own heat capacities. For 19 oxide and nitride films the median was 0.8 too, but that range was 0.5 to 1.6, and it predicted the changes between one laboratory's films no better than assuming none. In–Zn and In–Ga–Zn oxides read 0.45 to 0.75, and no oxide of Hf or Zr could be checked. Other temperatures are nearly unchecked, and the cold values can be much lower still, as Si₃N₄'s was at 100 K.", "at_300_k_w_per_m_k": 1.11, "along_x_y_and_z_at_300_k_w_per_m_k": [1.18, 1.15, 1.0], "by_temperature_w_per_m_k": {"100 K": 0.489, "150 K": 0.723, "200 K": 0.893, "250 K": 1.02, "300 K": 1.11, "400 K": 1.23, "500 K": 1.31, "600 K": 1.36}}, "dielectric_response": {"method": "Perturbation theory in r²SCAN+rVV10 by our DFT code, on a shifted 2×2×2 mesh, with the ions' part from the harmonic modes at Γ. One soft mode can dominate that part in a cell.", "known_error": "These weren't themselves checked against measurements. In 356 oxide cells both constants were a median 2% above those of a method in VASP, whose static constant erred by about 25% against measured oxides. That one was 1.6 to 1.8 times too high for five of nine films with much La or Zr, and only 0.4 to 0.6 of the four highest measured constants, those of Nb₂O₅, SrTa₂O₆, LaLuO₃ and a bismuth borate.", "electronic_dielectric_constant": 2.63, "static_dielectric_constant": 6.19, "mean_born_charges_e": {"Al": 2.75, "N": -2.02, "O": -1.74, "Si": 3.2}}, "run_times": ["r²SCAN+rVV10 relaxation, perturbation theory with a field and Allen–Feldman sums in our DFT code (100 atoms): 410 s on 16 vCPUs (AMD EPYC)."]}